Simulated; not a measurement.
{"formula": "CaNi5Si2", "space_group": "Immm", "property": "surface energy and work function", "of": {"face": "(1 0 0)", "termination": "CaNi5Si2, with CaNi5Si2 at 1.78 Å beneath it as cut"}, "method": {"name": "r²SCAN on a slab", "program": "dft", "known_error": "In our r²SCAN tests, work functions were 0.2 eV too low on average and up to 0.7 (37 faces of 16 crystals), and five elements' mean surface energies within 21% of measurement; compounds' are untested."}, "notes": ["The slab has no spin, so any moment that Ni would take up at the face is left out.", "The surface stress is rough: in our test on one face of a metal, it went from 0.8 to 1.9 N/m with the mesh and the thickness.", "The slab is bare and stoichiometric. A learned potential (PET-OMat) chose its cut and starting positions, from which r²SCAN relaxed it. A reconstruction may have been missed, and no other thickness was tried."], "values": {"surface_energy_J_per_m2": 1.72, "work_function_eV": 4.03, "tensile_surface_stress_averaged_over_directions_N_per_m": 1.6, "outer_atoms_move_out_from_slab_middle_A": {"Ni": {"least": -0.29, "greatest": -0.15}, "Ca": 0.16, "Si": 0.08}}, "structure": {"cell": {"a": 3.55, "b": 6.529, "c": 9.133}, "sites": [["Ca", "2a", 0, 0, 0], ["Ni", "2d", 0.5, 0, 0.5], ["Ni", "8l", 0, 0.1876, 0.3489], ["Si", "4j", 0.5, 0, 0.257]], "relaxed_in": "r²SCAN", "starting_structure": "a calculated one from the Alexandria database", "slab": {"atoms": 48, "thickness_A": 10.7, "surface_cell": {"a": 6.53, "b": 9.13, "gamma": 90.0}}}, "ground_state": {"method": "r²SCAN", "program": "dft", "energy_above_hull_meV_per_atom": 34, "magnetic_order": "none"}, "notes_on_the_results": {"notes": ["The cut breaks 20.1 Ni–Ni (2.56 to 2.66 Å), 13.4 Ca–Ni (3.04 Å), 13.4 Ni–Si (2.31 Å), 6.7 Ca–Si (2.94 Å) and 3.4 Ca–Ca (3.55 Å) bonds per nm², for the two new faces together."]}, "run_times": {"this_property": ["The learned potential PET-OMat, first guess at the structure, which DFT may not use (8 atoms): 9 s on 4 vCPUs (Intel Xeon).", "The learned potential PET-OMat, screening and relaxations of candidate slabs, 3 runs (at most 112 atoms): from 33 s (1 face) to 3.2 min (13 faces) on 16 vCPUs (AMD EPYC), summing to 4.5 min.", "r²SCAN relaxation in a fixed cell, 4 runs (cell with vacuum): from 31 s (48 atoms, 24 k-points, 5 steps) to 89 s (24 atoms, 121 k-points, 4 steps) on 16 vCPUs, summing to 3.7 min.", "r²SCAN single point, 8 runs: from 15 s (8 atoms, 2,349 k-points) to 2.4 min (48 atoms, 80 k-points, cell with vacuum) on 16 vCPUs, summing to 9.5 min.", "Together these used 4.7 vCPU-hours.", "These runs were for 4 cuts of its faces together."]}}